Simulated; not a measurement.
{"formula": "Ba3Y2F12", "space_group": "P4/mbm", "property": "refractive index and optical absorption", "method": {"name": "r²SCAN by independent particles, moved to HSE06's gap, without excitons, local fields, phonons or spin–orbit coupling", "program": "dft", "known_error": "In our tests on 54 crystals with direct gaps over 1.2 eV, it missed the refractive index measured below the gap by 3% on average, while Abbe numbers were about a quarter too high, and absorption near the edge was often only half the measured."}, "notes": ["The onsets rest on HSE06's gap, which is too narrow in such halides, and leave out excitons, which lower a real edge and so take back part of that error. In our tests on five, that gap lay from 1.5 eV under the measured edge of absorption to 0.3 above it.", "The remaining notes are on the crystal's structure and ground state.", "The gap of a halide in r²SCAN is typically 25 to 35% too narrow, by our tests."], "values": {"refractive_index_at_long_wavelengths": 1.54, "electronic_permittivity": 2.36, "refractive_index_at_589_nm": 1.55, "refractive_index_at_589_nm_by_polarisation": {"across c": 1.54, "along c": 1.55}, "birefringence_at_long_wavelengths": 0.01, "birefringence_at_589_nm": 0.01, "abbe_number": 96, "onset_of_direct_absorption_at_1_per_μm_eV": 9.5, "onset_above_band_gap_eV": 0.11, "onset_of_direct_absorption_at_10_per_μm_eV": 9.93, "direct_absorption_at_589_nm_per_μm": 0, "efficiency_of_an_ideal_solar_cell_0.5_μm_thick_by_direct_absorption_percent": 0.0}, "structure": {"cell": {"a": 9.624, "c": 5.755}, "sites": [["Ba", "2a", 0, 0, 0], ["Ba", "4h", 0.1785, 0.6785, 0.5], ["Y", "4g", 0.3661, 0.8661, 0], ["F", "4f", 0, 0.5, 0.2332], ["F", "4g", 0.198, 0.698, 0], ["F", "16l", 0.0608, 0.2189, 0.2622]], "relaxed_in": "r²SCAN", "starting_structure": "a calculated one from the Materials Project"}, "ground_state": {"method": "r²SCAN", "program": "dft", "energy_above_hull_meV_per_atom": 30, "magnetic_order": "none"}, "notes_on_the_results": {"notes": ["Every transition is moved up by 1.37 eV, which makes the least direct gap 9.40 eV, as in HSE06. That is also its band gap.", "The transition across r²SCAN's least direct gap, at Γ, is forbidden or nearly so: its Kane energy 2|p|²/m is under 0.01 eV. The first transition at that point whose mean Kane energy is 1 eV or more lies 0.10 eV higher.", "The polarisations' onsets lie close together: their spread, from where one reaches 1 per μm to where all do, is 0.04 eV.", "Up to 16 eV, the mean ε₂, smoothed by 0.1 eV, has a peak of 3.8 at 11.9 eV."]}, "run_times": {"this_property": ["HSE06 single point with band energies (34 atoms, 12 k-points, bands at 4 k-points): 34 s on 16 vCPUs (AMD EPYC).", "r²SCAN single point with independent-particle optics, 2 runs (34 atoms, 45 k-points): 52 s (1 k-point for the optics, 138 empty bands) and 18 min (184 empty bands, k·p interpolation between the k-points) on 4 vCPUs (AMD EPYC).", "Together these used 83 vCPU-minutes."]}}